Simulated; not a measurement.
{"formula": "MgIr4Al3", "space_group": "P4/mmm", "property": "relaxed structure and formation energy", "method": {"name": "r²SCAN", "program": "our DFT code", "known_error": "On alloys and other crystals with few anions or none in our tests, it missed measured formation enthalpies by 0.05 eV per atom and volumes by 1.5% on average. Its competing phases and elements may have used any of our builds. Put on one zero, their energies agreed within 0.13 meV per atom in nine of ten, but about one magnetic run in fifty ended in another state."}, "notes": ["A learned potential took the relaxation's first steps, and DFT finished it. No distortion of lower symmetry was looked for, except any that an order of spins or orbitals brings, so the crystal may be unstable against one.", "The values with spin–orbit coupling rest on a further run, with no atom moved. All the others leave it out. In our tests on six compounds, our DFT code and VASP differed by 0.01 eV per atom on average in the coupling's effect on the formation energy.", "The hull is built from a list of measured and predicted phases of these elements, in the same method. Most of those were relaxed by a learned potential and then loosely by DFT, which in a few left the potential's cell as it was.", "In our tests the cohesive energies of 22 transition metals missed by 0.4 eV per atom on average, and a compound carries its elements' errors in proportion.", "The states at the Fermi level are averaged over about 0.1 eV.", "A label such as Al1 counts that element's sites, in the structure's order.", "The formation energy is relative to hcp Mg, fcc Ir and fcc Al.", "Our list of phases has no other structure of this formula, so none was compared."], "values": {"formation_energy_eV_per_atom": -0.948, "energy_above_hull_meV_per_atom": 0, "cohesive_energy_eV_per_atom": 6.07, "band_gap_eV": 0.0, "states_at_fermi_level_per_eV_per_atom": 0.13, "unenhanced_sommerfeld_coefficient_mJ_per_K2_per_mol_of_atoms": 0.31, "density_g_per_cm3": 13.33, "volume_Å3_per_atom": 13.61, "magnetic_order": "none", "formation_energy_with_spin_orbit_eV_per_atom": -0.92, "band_gap_with_spin_orbit_eV": 0.0, "states_at_fermi_level_with_spin_orbit_per_eV_per_atom": 0.14, "dimensions_of_bonding": 3, "is_polar": false, "nearest_neighbours_Å": {"Ir–Al": 2.58, "Mg–Ir": 2.63}, "neighbours": {"Mg": "8 Ir at 2.63 Å and 6 Al (4 at 3.00 and 2 at 3.02 Å)", "Ir": "6 Al (4 at 2.58 and 2 at 2.63 Å), 2 Mg at 2.63 Å and 6 Ir (1 at 2.94, 4 at 3.00 and 1 at 3.09 Å)", "Al1": "8 Ir at 2.58 Å, 4 Al at 3.00 Å and 2 Mg at 3.02 Å", "Al2": "8 Ir at 2.63 Å, 4 Mg at 3.00 Å and 2 Al at 3.02 Å", "Al3": "8 Ir at 2.58 Å and 6 Al (4 at 3.00 and 2 at 3.02 Å)"}, "lowest_mixture_of_other_formulas": [{"formula": "MgIr6Al5", "space_group": "Immm", "share_of_atoms": 0.5, "formation_energy_eV_per_atom": -0.994, "structure_is_from": "Alexandria"}, {"formula": "MgIr3Al2", "space_group": "Cmmm", "share_of_atoms": 0.5, "formation_energy_eV_per_atom": -0.892, "structure_is_by_analogy": true}], "energy_above_that_mixture_meV_per_atom": -5}, "structure": {"cell": {"a": 4.248, "c": 6.034}, "sites": [["Mg", "1a", 0, 0, 0], ["Ir", "4i", 0, 0.5, 0.2563], ["Al", "1b", 0, 0, 0.5], ["Al", "1c", 0.5, 0.5, 0], ["Al", "1d", 0.5, 0.5, 0.5]], "relaxed_in": "r²SCAN", "before_relaxation": {"source": "a calculated one from the Alexandria database", "space_group": "P4/mmm", "cell": {"a": 4.29, "c": 6.066}, "sites": [["Mg", "1a", 0, 0, 0], ["Ir", "4i", 0, 0.5, 0.2563], ["Al", "1b", 0, 0, 0.5], ["Al", "1c", 0.5, 0.5, 0], ["Al", "1d", 0.5, 0.5, 0.5]]}}, "notes_on_the_results": {"notes": ["The relaxed crystal is itself among the listed phases, one from Alexandria.", "No lower state came from starting with parallel spins."]}, "run_times": {"relaxation_and_ground_state": ["The learned potential PET-MAD, first guess at the structure, which DFT may not use (8 atoms): 11 s on 4 vCPUs (AMD EPYC).", "Our DFT code, r²SCAN single point, 5 runs (8 atoms): from 7 s (256 k-points, light settings) to 14 s (768 k-points) on 4 vCPUs (AMD EPYC), summing to 51 s.", "Our DFT code, r²SCAN relaxation (8 atoms, 360 k-points, 5 steps): 10 s on 4 vCPUs (AMD EPYC).", "Our DFT code, r²SCAN relaxation (8 atoms, 768 k-points, 4 steps): 7 s on 16 vCPUs (AMD EPYC).", "Our DFT code, r²SCAN single point with band energies (8 atoms, 392 k-points, bands at 207 k-points): 17 s on 4 vCPUs (AMD EPYC).", "Our DFT code, r²SCAN single point with density of states (8 atoms, 245 k-points, 1,960-point k-mesh for the density of states): 10 s on 4 vCPUs (AMD EPYC).", "Our DFT code, r²SCAN+SOC single point with density of states (8 atoms, 245 k-points, 1,960-point k-mesh for the density of states): 22 s on 16 vCPUs (AMD EPYC).", "Together these used 14 vCPU-minutes."]}}